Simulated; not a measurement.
{"what": "The least recoil energy that knocks AlCl off a surface, as in sputtering and in the ion step of plasma atomic layer etching", "surface": "bare Al(111), then modified (added Cl: 1 in the cell, or 1.2 per nm²)", "kick": "It's given to the group AlCl, led by its Al, along the outward normal. All its atoms get the same velocity, whereas a real collision usually hits one. Of a recoil of the Al alone, only 43% would be the motion of the group as a whole, so its threshold could be quite different.", "series": "Other records change the material, its ending, the modifier, its coverage, the kicked atoms or the angle.", "method": "Born–Oppenheimer molecular dynamics in plane-wave PAW DFT, with r²SCAN in VASP, a cutoff of 400 eV and no dipole correction. It has a shifted 2×2 mesh, Gaussian smearing of 0.2 eV, whose free energy it follows, and the PAW files Al and Cl.", "search": "The kicked atoms are given one common velocity, and the rest start still, at 0 K. Velocity Verlet moves them on VASP's forces, with no thermostat and a time step that keeps each move under about 0.1 Å. As bonds stretch, the electrons are solved again from spin-polarised starts, and a lower state is taken. A trial near the threshold then goes back to about where that state became the lower. The energy that it still gains is added to the outward motion of the kicked atoms and their ligands. A trial ends once the leading atom has turned back, or has come clear, with whatever it carries, by 2.5 Å more than the covalent radii's sum and at least 4 Å, or by 0.8 Å less once it's over the whole slab and pulled by under 0.2 eV/Å. One that does neither in 1.6 ps or 700 steps, or that nears the slab's next image, counts as not leaving. One that is clear counts as leaving if it has energy to spare. That is its kinetic energy along the normal, less the binding that remains and the numerical drift of the total energy, of which a hot molecule, or one with atoms that weren't kicked, is charged only its rise's share. The binding comes from the slab and the fragment calculated apart, each neutral and as it stands. Kicks are tried until one that takes it off and one that doesn't lie within 6%. That assumes that a stronger kick never does less, which can fail where the atom runs into others or can take them with it. Where that seemed likely, a weaker kick was tried too.", "limits": "This is one site and one direction, and counts only the first flight. What leaves is taken to be neutral, and the electrons stay in their lowest state that was found. Their total spin is free to change, which a real flight may be too quick for, and would then cost more. There are no vibrations, which would spread the threshold, and no spin–orbit coupling, which would lower it for a heavy open-shell atom. It isn't the ion energy at which sputtering begins, since an ion passes on only part of its energy, and that has to be turned outwards.", "check_against_measurements": "Three thresholds in r²SCAN were checked against electron-beam damage. A threshold's largest part is the energy to free an atom, which was checked by 24 elements' cohesive energies, without zero-point or spin–orbit terms. In r²SCAN those are a mean of 0.36 eV (6%) off, and the differences between elements 0.51 eV (25%), of which 94% have the right sign. The three thresholds meet the marks that were set beforehand, but those differences miss theirs, of 20%, so a comparison between elemental solids is rough. Al's own cohesive energy is 3.61 eV, 6.5% over the measured one (Kittel, 2005). Its bonds to other elements weren't checked.", "slab": "Al₆₀Cl, over 83 Å². The slab was cut from the bulk crystal, with 5 atomic layers. The lowest 2 are held at the bulk's places. The modified layer is the lowest, in r²SCAN+rVV10 in our DFT code, of those that learned potentials proposed after 6,064 trial structures. A plasma leaves a layer that is less ordered, and often thicker. Its lattice is r²SCAN+rVV10's, from our DFT code. Its free atoms were relaxed in r²SCAN in VASP, to a largest force of 0.03 eV/Å.", "threshold_in_r²SCAN": {"eV": 2.79, "between_eV": [2.672, 2.819], "found": "where the spare energy vanishes, by interpolation", "the_Al_leaves_just_above_it_as": "AlCl", "ratio_to_the_frozen_removal_energy": 1.15}, "the_kicked_atoms": {"about": "In r²SCAN, before the kick. Bonds are judged by distance, up to 1.25 times the covalent radii's sum, but none is counted between a compound's cations, and only one for an H on a non-metal. Bader's charges scatter by about 0.1 e between like atoms.", "kicked_mass_Da": 62.4, "depth_of_the_Al_under_the_highest_atom_Å": 2.18, "bonds_to_the_rest_Å": {"Al–Al": [2.85, 2.85, 2.86, 2.86, 2.86, 2.87]}, "bonds_within_the_group_Å": {"Al–Cl": [2.18]}, "Bader_charges_e": {"the_kicked_Al": 0.83, "the_whole_group": 0.0, "mean_of_the_atoms_that_hold_it": {"Al": -0.01}}}, "frozen_removal_energy": {"about": "The energy to take the kicked atoms far away with every atom frozen, theirs and the slab's, as single points on the r²SCAN structure. The slab and the free atoms are each neutral, and each the lowest that a few starting spins led to. The other methods start from r²SCAN's electronic states, and only rVV10 has long-range dispersion. Nothing relaxes, so it's more than a desorption energy.", "eV": {"r²SCAN": 2.43, "r²SCAN+rVV10": 2.66, "PBEsol": 2.56, "RPBE": 1.83}, "the_methods": "agree that it costs energy", "spread_eV": 0.83, "spread_%_of_r²SCAN's": 34.0, "moments_in_r²SCAN_μB": {"free AlCl": 0, "the slab that is left": 0.05}}, "trials_in_r²SCAN": [{"kick_eV": 2.672, "outcome": "AlCl comes clear, but would fall back", "after_fs": 214, "steps_calculated": 59, "highest_rise_of_the_group's_centre_Å": 3.14, "kinetic_energy_along_the_normal_eV": 0.07, "binding_that_remains_eV": 0.19, "spare_eV": -0.12, "drift_of_the_total_energy_%_of_the_kick": 0.0}, {"kick_eV": 2.819, "outcome": "AlCl leaves", "after_fs": 178, "steps_calculated": 50, "highest_rise_of_the_group's_centre_Å": 3.14, "kinetic_energy_along_the_normal_eV": 0.23, "binding_that_remains_eV": 0.19, "spare_eV": 0.03, "drift_of_the_total_energy_%_of_the_kick": 0.4}, {"kick_eV": 2.974, "outcome": "AlCl leaves", "after_fs": 161, "steps_calculated": 46, "highest_rise_of_the_group's_centre_Å": 3.15, "kinetic_energy_along_the_normal_eV": 0.38, "binding_that_remains_eV": 0.2, "spare_eV": 0.19, "drift_of_the_total_energy_%_of_the_kick": 0.0}, {"kick_eV": 3.701, "outcome": "AlCl leaves", "after_fs": 132, "steps_calculated": 41, "highest_rise_of_the_group's_centre_Å": 3.35, "kinetic_energy_along_the_normal_eV": 1.1, "binding_that_remains_eV": 0.15, "spare_eV": 0.96, "drift_of_the_total_energy_%_of_the_kick": -0.3}], "the_slowest_flight_that_left": {"about": "In r²SCAN, after the kick of 2.819 eV. The rise, the kinetic energy and the pull are along the normal, for the centre of mass of the kicked atoms with any ligands that hung on them, less any that have broken away. Their moment is that within the PAW spheres, which hold only part of it.", "columns": ["fs", "rise_Å", "kinetic_energy_eV", "the_cell's_potential_energy_eV", "pull_back_eV_per_Å", "moment_μB"], "rows": [[17.19, 0.5, 2.7, 0.1, 0.44, 0.0], [35.85, 1.03, 2.31, 0.45, 1.09, 0.0], [57.03, 1.55, 1.63, 1.08, 1.48, 0.0], [80.34, 2.01, 0.98, 1.74, 1.26, 0.0], [115.4, 2.52, 0.48, 2.17, 0.66, 0.0], [162.15, 3.01, 0.26, 2.4, 0.29, 0.0]], "hardest_pull_eV_per_Å": 1.48, "at_a_rise_of_Å": 1.55, "as_AlCl_comes_clear": {"angle_from_the_normal_deg": 2, "kinetic_energy_of_its_sideways_motion_eV": 0.0, "kinetic_energy_of_its_rotation_and_vibration_eV": 0.01, "kinetic_energy_of_the_slab_eV": 0.11, "largest_move_of_an_atom_of_the_slab_Å": 0.23}}, "tests_of_the_method": {"The frozen removal energy in r²SCAN on a shifted 4×4 mesh": {"eV": 2.52, "difference_eV": 0.09, "difference_%": 3.7}}, "structure": {"about": "In Å, with atoms counted from 0.", "cell": [[9.77, 0.0, 0.0], [-4.885, 8.461, 0.0], [0.0, 0.0, 25.8]], "symbols": ["Al", "Al", "Al", "Al", "Al", "Al", "Al", "Al", "Al", "Al", "Al", "Al", "Al", "Al", "Al", "Al", "Al", "Al", "Al", "Al", "Al", "Al", "Al", "Al", "Al", "Al", "Al", "Al", "Al", "Al", "Al", "Al", "Al", "Al", "Al", "Al", "Al", "Al", "Al", "Al", "Al", "Al", "Al", "Al", "Al", "Al", "Al", "Al", "Al", "Al", "Al", "Al", "Al", "Al", "Al", "Al", "Al", "Al", "Al", "Al", "Cl"], "positions": [[-1.628, 2.82, 2.0], [-1.628, 5.64, 2.0], [-4.071, 7.051, 2.0], [0.814, 1.41, 2.0], [0.814, 4.23, 2.0], [3.256, 0.0, 2.0], [3.256, 2.82, 2.0], [3.256, 5.64, 2.0], [0.814, 7.051, 2.0], [5.699, 1.41, 2.0], [5.699, 4.23, 2.0], [8.141, 0.0, 2.0], [-0.814, 1.41, 4.303], [-0.814, 4.23, 4.303], [-3.256, 5.64, 4.303], [1.628, 0.0, 4.303], [1.628, 2.82, 4.303], [-0.814, 7.051, 4.303], [4.071, 1.41, 4.303], [4.071, 4.23, 4.303], [1.628, 5.64, 4.303], [6.513, 0.0, 4.303], [6.513, 2.82, 4.303], [4.071, 7.051, 4.303], [-0.005, -0.005, 6.663], [-0.003, 2.816, 6.67], [-2.441, 4.22, 6.674], [-2.446, 7.044, 6.662], [2.432, 1.408, 6.674], [0.002, 5.637, 6.668], [4.881, -0.007, 6.662], [4.881, 2.814, 6.662], [2.438, 4.23, 6.668], [2.44, 7.047, 6.679], [7.325, 1.404, 6.663], [4.881, 5.633, 6.662], [-4.078, 7.03, 9.015], [0.784, 1.404, 9.067], [-1.62, 2.791, 9.068], [-1.634, 5.626, 9.026], [3.24, -0.013, 9.019], [0.809, 4.223, 9.036], [0.812, 7.045, 9.032], [5.684, 1.394, 9.017], [3.245, 2.808, 9.026], [3.253, 5.636, 9.032], [8.146, 0.01, 9.065], [5.695, 4.21, 9.02], [-3.258, 5.633, 11.37], [1.634, -0.018, 11.353], [-0.813, 1.411, 11.772], [-0.811, 4.238, 11.376], [-0.818, 7.051, 11.38], [1.633, 2.828, 11.376], [1.627, 5.64, 11.389], [6.499, -0.002, 11.369], [4.065, 1.406, 11.37], [4.072, 4.227, 11.38], [4.075, 7.037, 11.369], [6.495, 2.816, 11.356], [-0.818, 1.391, 13.954]], "held_atoms": [0, 1, 2, 3, 4, 5, 6, 7, 8, 9, 10, 11, 12, 13, 14, 15, 16, 17, 18, 19, 20, 21, 22, 23], "kicked_atoms": [50, 60], "direction_of_the_kick": [0, 0, 1], "moves_of_over_0.2_Å_by_the_end_of_the_trial_at_2.819_eV": {"Al 37": [-0.01, -0.02, 0.21], "Al 38": [-0.01, -0.02, 0.2], "Al 46": [0.01, 0.02, 0.23], "Al 50": [0.03, 0.05, 3.16], "Al 51": [-0.03, 0.07, 0.19], "Al 53": [0.08, 0.02, 0.19], "Al 55": [-0.06, -0.07, 0.18], "Al 58": [-0.03, -0.09, 0.19], "Cl 60": [0.01, 0.02, 3.13]}}, "run_times": ["r²SCAN relaxation in VASP (61 atoms): 456 s on 32 vCPUs (AMD EPYC).", "single point in VASP (r²SCAN), 8 runs (59 to 61 atoms): 123 to 711 s each on 32 vCPUs (AMD EPYC, Intel Xeon).", "single points of a free atom or molecule in VASP, in several spin states (r²SCAN), 5 runs (2 atoms): 26 to 52 s each on 16 vCPUs (AMD EPYC, Intel Xeon).", "a leg of a r²SCAN trajectory in VASP, 4 runs (61 atoms): 1,434 to 2,114 s each on 32 vCPUs (AMD EPYC, Intel Xeon).", "single points in VASP (r²SCAN, r²SCAN+rVV10, PBEsol, RPBE), 2 runs (59 to 61 atoms): 169 to 199 s each on 32 vCPUs (AMD EPYC, Intel Xeon).", "single points of a free atom or molecule in VASP, in several spin states (r²SCAN, r²SCAN+rVV10, PBEsol, RPBE) (2 atoms): 57 s on 16 vCPUs (AMD EPYC).", "r²SCAN single point in VASP, with Bader's charges by critic2 (61 atoms): 197 s on 32 vCPUs (Intel Xeon)."]}